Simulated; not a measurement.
{"material": "amorphous Si₀.₉Ta₀.₁O₁.₇₆N₀.₂ on 4H-SiC", "family": "amorphous insulators on GaN and silicon carbide", "design": {"channel": "4H-SiC", "host": "Si", "guest": "Ta", "share": 0.1, "nitrogen": 0.1}, "what": "one cell of amorphous Si₀.₉Ta₀.₁O₁.₇₆N₀.₂", "formula": "Ta4N8O68Si35", "method": "Quenched from the melt with the learned potential PET-MAD, which also gave the vibrations, and relaxed with its cell in r²SCAN (our DFT code). The gap with vibrations is from one snapshot, so its difference from the gap at rest is noisy. A gap is at Γ. It passes over one filled level for every 20 anions, and up to as many empty ones that are spread over fewer than ten atoms. The optical permittivity is from r²SCAN in VASP.", "check_against_measurements": {"summary": "Barriers for holes were compared with 18 photoemission values from three groups, mostly of simple oxides on GaN. A change of insulator within one group's values was 0.63 eV off, against 1.03 eV for predicting no change, but among the metal oxides alone it was hardly better than predicting no change. Barriers for electrons failed the same check (1.6 eV off, no better than no change), and oxynitrides, the interface's own dipole and the other properties are unchecked.", "properties": {"barrier for holes": {"bar": "missed, with an error in a change of 0.63 eV, where 0.5 was allowed and predicting no change gives 1.03", "least_change_taken_as_resolved": "0.65 eV"}}, "failed": {"barrier for electrons": "an error in a change of 1.63 eV, against a bar of 0.50 and 1.60 for predicting no change"}}, "known_limit": "Against 12 measured cases on GaN and SiC, ten of this method's conduction edges were within about 0.8 eV, as often high as low. MgO's was about 3 eV too low, and that of an oxide of Al and Ti 1.5 eV too high. So a change in the barrier for electrons between insulators was no better than predicting none.", "caveats": ["By our own rule, a cell is partly crystallised if its cations' strongest Bragg peak is over half a perfect crystal's. Glassy ones have 0.15 to 0.4 of it, and some lie between.", "The hybrid's gaps of these glasses can miss those of real films by about 2 eV either way. Silica's is 9.9 eV against a measured 8.9 (Afanas'ev and Stesmans, 2000), and MgO's barriers on GaN are 2.3 eV for holes and 0.1 for electrons, against a measured 1.2 and 2.8 (Supardan and colleagues, 2019)."], "quench_ps": 13.8, "partly_crystallised": false, "density_g_cm3": 2.651, "optical_permittivity_zz": 2.303, "gap_ev": {"r2scan": 4.796, "hse06": 5.731, "dielectric_dependent_pbe0": 8.152, "dielectric_dependent_pbe0_with_vibrations": 7.961}, "cations": {"Si": {"anions_around": 3.971, "median_bond_angstrom": 1.626}, "Ta": {"anions_around": 5.0, "median_bond_angstrom": 1.947}}, "largest_force_left_ev_angstrom": 0.047, "structure_from_learned_potential": {"lattice_angstrom": [[12.223, 0.0, 0.0], [0.0, 12.223, 0.0], [0.0, 0.0, 12.223]], "sites_fractional": [["Si", 0.6988, 0.5498, 0.6335], ["O", 0.7883, 0.2637, 0.7071], ["O", 0.7321, 0.1919, 0.0732], ["O", 0.1343, 0.3693, 0.7545], ["O", 0.3858, 0.7362, 0.64], ["O", 0.9138, 0.8827, 0.6], ["Si", 0.249, 0.405, 0.2383], ["Si", 0.5784, 0.6253, 0.9291], ["O", 0.093, 0.5682, 0.7076], ["Ta", 0.501, 0.187, 0.734], ["O", 0.1878, 0.9997, 0.7863], ["O", 0.9861, 0.2889, 0.1807], ["Si", 0.4325, 0.2777, 0.1249], ["Ta", 0.5322, 0.0835, 0.2825], ["O", 0.1884, 0.2867, 0.2481], ["O", 0.7409, 0.475, 0.7362], ["O", 0.5353, 0.3235, 0.0579], ["Ta", 0.0972, 0.5835, 0.0673], ["O", 0.9772, 0.966, 0.7855], ["O", 0.2222, 0.1828, 0.6818], ["Si", 0.4507, 0.7052, 0.3075], ["Si", 0.794, 0.6833, 0.7893], ["O", 0.4114, 0.434, 0.5421], ["O", 0.4627, 0.7201, 0.4389], ["Si", 0.774, 0.1066, 0.1668], ["Si", 0.0698, 0.038, 0.841], ["O", 0.356, 0.3771, 0.1634], ["N", 0.7551, 0.6164, 0.2222], ["O", 0.8293, 0.8119, 0.7898], ["O", 0.6631, 0.0402, 0.2011], ["O", 0.5867, 0.3396, 0.6803], ["O", 0.4811, 0.2186, 0.2348], ["O", 0.0925, 0.1081, 0.1574], ["O", 0.2871, 0.4389, 0.3624], ["Si", 0.3947, 0.9216, 0.2472], ["Si", 0.1851, 0.4758, 0.6932], ["O", 0.2907, 0.6132, 0.4972], ["O", 0.1992, 0.4387, 0.5655], ["O", 0.3219, 0.6809, 0.2803], ["Si", 0.2964, 0.4807, 0.4862], ["Si", 0.2283, 0.7536, 0.2193], ["O", 0.7427, 0.4832, 0.5269], ["Si", 0.0796, 0.2145, 0.2354], ["O", 0.801, 0.1276, 0.874], ["N", 0.4669, 0.2831, 0.8582], ["O", 0.4549, 0.2273, 0.5897], ["Si", 0.3612, 0.2013, 0.9078], ["Si", 0.509, 0.3475, 0.5606], ["O", 0.2039, 0.0356, 0.4325], ["O", 0.0563, 0.0203, 0.9708], ["Si", 0.7616, 0.1468, 0.4053], ["Si", 0.7687, 0.1379, 0.7465], ["Si", 0.2786, 0.0649, 0.7129], ["Si", 0.5608, 0.3606, 0.9355], ["O", 0.7578, 0.6637, 0.6599], ["Si", 0.7051, 0.353, 0.7562], ["N", 0.479, 0.6696, 0.8416], ["O", 0.2375, 0.2423, 0.8893], ["Si", 0.0744, 0.0538, 0.4195], ["Si", 0.9473, 0.3619, 0.0769], ["Si", 0.9392, 0.8541, 0.729], ["O", 0.1166, 0.7658, 0.2925], ["Si", 0.0334, 0.6423, 0.7997], ["O", 0.8989, 0.789, 0.2759], ["O", 0.6302, 0.1232, 0.3998], ["O", 0.1778, 0.4985, 0.1816], ["O", 0.331, 0.0112, 0.6024], ["O", 0.4527, 0.0083, 0.167], ["O", 0.3041, 0.5191, 0.7377], ["N", 0.3849, 0.1005, 0.8023], ["N", 0.578, 0.665, 0.0566], ["O", 0.6357, 0.4679, 0.1646], ["O", 0.5579, 0.4881, 0.9101], ["O", 0.8195, 0.0404, 0.4596], ["O", 0.4792, 0.8195, 0.2493], ["O", 0.6979, 0.6554, 0.872], ["Si", 0.758, 0.4733, 0.212], ["O", 0.1995, 0.7018, 0.1031], ["O", 0.0313, 0.9014, 0.1472], ["Ta", 0.4344, 0.6106, 0.7169], ["O", 0.0539, 0.1678, 0.8117], ["O", 0.534, 0.6125, 0.2724], ["O", 0.0189, 0.9501, 0.3571], ["O", 0.898, 0.2866, 0.9787], ["O", 0.2747, 0.8801, 0.2133], ["O", 0.0487, 0.1668, 0.3557], ["O", 0.7661, 0.4118, 0.3282], ["O", 0.2894, 0.8417, 0.4779], ["O", 0.0408, 0.4374, 0.0272], ["O", 0.6358, 0.1143, 0.7362], ["O", 0.0163, 0.0608, 0.539], ["O", 0.3739, 0.1908, 0.0398], ["O", 0.8826, 0.0486, 0.1144], ["Si", 0.0188, 0.8518, 0.2694], ["Si", 0.0133, 0.0217, 0.0956], ["O", 0.9045, 0.6133, 0.8157], ["N", 0.6862, 0.3149, 0.8895], ["O", 0.8089, 0.1637, 0.282], ["N", 0.4129, 0.9972, 0.3707], ["Si", 0.8961, 0.0093, 0.5634], ["O", 0.7795, 0.2611, 0.4728], ["Si", 0.6145, 0.6024, 0.1661], ["Si", 0.7803, 0.2312, 0.9566], ["Si", 0.3531, 0.73, 0.5118], ["Si", 0.3146, 0.974, 0.4719], ["N", 0.9714, 0.6378, 0.1291], ["O", 0.5905, 0.3557, 0.4586], ["O", 0.0355, 0.765, 0.7459], ["O", 0.8456, 0.4299, 0.1264], ["Si", 0.7221, 0.3792, 0.4469], ["O", 0.833, 0.0626, 0.6654], ["O", 0.0952, 0.6281, 0.9155], ["Si", 0.8713, 0.6819, 0.2035], ["Si", 0.1579, 0.2447, 0.7819], ["O", 0.5664, 0.561, 0.6389]]}, "structure_after_r2scan": {"lattice_angstrom": [[12.057, 0.045, 0.057], [0.045, 12.565, 0.033], [0.057, 0.033, 12.022]], "sites_fractional": [["Si", 0.6981, 0.5492, 0.6367], ["O", 0.794, 0.2665, 0.7066], ["O", 0.7401, 0.2029, 0.0786], ["O", 0.122, 0.3612, 0.7474], ["O", 0.374, 0.7279, 0.6496], ["O", 0.9066, 0.8866, 0.5991], ["Si", 0.2487, 0.4033, 0.2408], ["Si", 0.569, 0.6196, 0.9337], ["O", 0.0796, 0.5597, 0.7087], ["Ta", 0.4998, 0.1952, 0.7293], ["O", 0.1904, 0.0018, 0.782], ["O", 0.9908, 0.2842, 0.171], ["Si", 0.4298, 0.274, 0.1246], ["Ta", 0.5333, 0.0807, 0.281], ["O", 0.1873, 0.2887, 0.2553], ["O", 0.7457, 0.4739, 0.7373], ["O", 0.5358, 0.3187, 0.059], ["Ta", 0.1037, 0.5815, 0.0659], ["O", 0.9801, 0.9548, 0.7885], ["O", 0.2198, 0.1811, 0.6745], ["Si", 0.457, 0.7029, 0.315], ["Si", 0.7873, 0.6851, 0.7903], ["O", 0.4096, 0.4449, 0.5477], ["O", 0.463, 0.7176, 0.449], ["Si", 0.7804, 0.1155, 0.17], ["Si", 0.0691, 0.0351, 0.8361], ["O", 0.3557, 0.3734, 0.1633], ["N", 0.7601, 0.613, 0.2195], ["O", 0.8226, 0.8101, 0.7894], ["O", 0.6703, 0.0467, 0.201], ["O", 0.5895, 0.3446, 0.6768], ["O", 0.4728, 0.2098, 0.2344], ["O", 0.1036, 0.1087, 0.1569], ["O", 0.29, 0.4402, 0.3635], ["Si", 0.4065, 0.9131, 0.2444], ["Si", 0.1738, 0.4696, 0.6942], ["O", 0.2838, 0.6152, 0.497], ["O", 0.1925, 0.4414, 0.5629], ["O", 0.3273, 0.6822, 0.284], ["Si", 0.2928, 0.4862, 0.487], ["Si", 0.2355, 0.7523, 0.2163], ["O", 0.7396, 0.484, 0.5269], ["Si", 0.0826, 0.2131, 0.2342], ["O", 0.8, 0.1339, 0.878], ["N", 0.462, 0.2884, 0.8555], ["O", 0.4516, 0.2404, 0.5855], ["Si", 0.3564, 0.2056, 0.904], ["Si", 0.5074, 0.3569, 0.5588], ["O", 0.2052, 0.0282, 0.4272], ["O", 0.0605, 0.0251, 0.9688], ["Si", 0.7574, 0.1533, 0.4104], ["Si", 0.7709, 0.1444, 0.7479], ["Si", 0.2804, 0.0681, 0.7082], ["Si", 0.558, 0.361, 0.9353], ["O", 0.7591, 0.6601, 0.6583], ["Si", 0.709, 0.3549, 0.7541], ["N", 0.4615, 0.6569, 0.8503], ["O", 0.2295, 0.2413, 0.8846], ["Si", 0.0744, 0.0497, 0.4169], ["Si", 0.9545, 0.3637, 0.0701], ["Si", 0.9351, 0.8506, 0.7275], ["O", 0.1218, 0.7712, 0.29], ["Si", 0.0274, 0.6411, 0.7992], ["O", 0.9014, 0.7889, 0.271], ["O", 0.625, 0.1277, 0.4022], ["O", 0.1787, 0.4961, 0.1836], ["O", 0.3363, 0.0135, 0.5985], ["O", 0.4661, 0.9982, 0.1636], ["O", 0.2922, 0.5096, 0.7439], ["N", 0.3848, 0.1089, 0.7987], ["N", 0.5703, 0.6586, 0.0625], ["O", 0.6391, 0.4675, 0.1664], ["O", 0.5557, 0.4859, 0.9142], ["O", 0.8151, 0.0489, 0.4654], ["O", 0.4914, 0.8133, 0.2562], ["O", 0.6842, 0.6563, 0.8674], ["Si", 0.7646, 0.4737, 0.2102], ["O", 0.2081, 0.6951, 0.1018], ["O", 0.036, 0.9064, 0.1445], ["Ta", 0.4234, 0.6016, 0.7219], ["O", 0.0473, 0.1603, 0.8023], ["O", 0.5407, 0.6095, 0.2843], ["O", 0.016, 0.9489, 0.3562], ["O", 0.9025, 0.2947, 0.9688], ["O", 0.2872, 0.8726, 0.2044], ["O", 0.0481, 0.1614, 0.3541], ["O", 0.7754, 0.413, 0.3281], ["O", 0.2896, 0.8405, 0.4834], ["O", 0.0491, 0.4389, 0.0214], ["O", 0.6368, 0.124, 0.7318], ["O", 0.0179, 0.0568, 0.5398], ["O", 0.3691, 0.1927, 0.0378], ["O", 0.89, 0.0567, 0.1189], ["Si", 0.021, 0.8535, 0.2666], ["Si", 0.0208, 0.0261, 0.0964], ["O", 0.8975, 0.6178, 0.8262], ["N", 0.6855, 0.3169, 0.8887], ["O", 0.8104, 0.1713, 0.2873], ["N", 0.4166, 0.9889, 0.3678], ["Si", 0.8948, 0.0117, 0.5663], ["O", 0.7723, 0.2653, 0.4772], ["Si", 0.6154, 0.5981, 0.1707], ["Si", 0.7833, 0.2385, 0.9568], ["Si", 0.3479, 0.728, 0.5181], ["Si", 0.3168, 0.9686, 0.4702], ["N", 0.979, 0.6346, 0.1333], ["O", 0.5866, 0.365, 0.4516], ["O", 0.0287, 0.7578, 0.7373], ["O", 0.8527, 0.4312, 0.1225], ["Si", 0.7214, 0.3829, 0.4458], ["O", 0.8397, 0.0659, 0.6738], ["O", 0.0967, 0.6312, 0.913], ["Si", 0.8761, 0.6799, 0.2059], ["Si", 0.1499, 0.24, 0.7749], ["O", 0.5642, 0.5606, 0.6487]]}, "run_times": ["r²SCAN and HSE06 on the channel's crystal in our DFT code (8 atoms): 8 s on 16 vCPUs (Intel Xeon).", "melt, quench and vibrations of the glass with PET-MAD, 6 runs (115 atoms): 2,370 to 4,252 s each on 4 vCPUs (AMD EPYC).", "r²SCAN relaxation of the glass in our DFT code, 6 runs (115 atoms): 132 to 365 s each on 16 vCPUs (AMD EPYC, Intel Xeon).", "levels of the glass in our DFT code, once with HSE06 and twice with dielectric-dependent PBE0, 6 runs (115 atoms): 312 to 806 s each on 16 vCPUs (AMD EPYC, Intel Xeon).", "melt and quench of the insulator on the channel with PET-MAD, 10 runs (289 atoms): 1,207 to 1,641 s each on 16 vCPUs (AMD EPYC, Intel Xeon).", "r²SCAN relaxation of the stack in our DFT code, 10 runs (385 atoms): 187 to 499 s each on 16 vCPUs (AMD EPYC, Intel Xeon)."]}